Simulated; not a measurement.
{"reaction": "[ReO₃(OH)(H₂O)] + C₂H₄O₂ ⇌ [ReO₃(C₂H₄O₂)(OH)] + H₂O", "what": "Exchange of hydroxide, oxide or water for C₂H₄O₂, to give Re(VII) with 1 × acetate, at a net charge of 0", "ligand": {"name": "acetate", "as_a_neutral_molecule": "C₂H₄O₂", "SMILES_without_its_movable_protons,_and_with_its_donors_numbered": "[O-:1]C(C)=[O:2]"}, "about": "An equilibrium in water at 25 °C and infinite dilution, of the sort that decides what wet etches, cleans and polishes dissolve and keep in solution. A complex here has one central atom, and is given in its lowest form found, with whatever number of bound waters that has. Ions and ligands are crossed to fill series, so many of these species would really precipitate, polymerise or react further, or form too slowly to be seen, and none of that is considered.", "series": ["Exchange of hydroxide, oxide or water for C₂H₄O₂, to give M(VII) with 1 × acetate, at a net charge of 0", "Exchange of hydroxide, oxide or water for L, with a charge of 0, to give Re(VII) with 1 × L, at a net charge of 0", "Exchange of hydroxide, oxide or water for C₂H₄O₂, to give Re(VII) with n × acetate, at a net charge of 0", "Exchange of hydroxide, oxide or water for C₂H₄O₂, to give Re(VII) with 1 × acetate, at a net charge of q"], "method": {"solvent": "There are two models of the water, both inside a continuum. The fuller one gives each solute 12 explicit outer waters, beyond any that are bound to its centre. The other has no outer waters. The continuum has no hydrogen bonds, and hydrates small or highly charged ions too weakly, so without outer waters a reaction that neutralises charge is often too favourable by many powers of ten.", "structures": "The learned potential OrbMol-v2, with a cheap continuum and corrections from DFT, searched the number of bound waters, the donors, the protons' places, the shape and the conformation. The lowest forms were then relaxed in B3LYP-D4 by PySCF, in C-PCM water with SMD's radii, with def2-SVP on H to F, def2-TZVP on heavier atoms (less the main groups' f functions), and diffuse functions on N, chalcogens and halogens. They were ranked by their free energy in ωB97M-V, the main method, less 8 kJ/mol for each bound water, which is our estimate of its gain from outer waters. The lowest was given outer waters, as were any close second and any likely form with one or two more bound waters, which may last only among outer ones. The lowest of those was then taken, by that method and the potential's vibrations, or by DFT's own where those were in doubt. It's used in every method. The model with no outer waters uses the form from which that cluster was begun, which needn't be its own lowest. Except under its clusters, a species is described below as it is with no outer waters.", "outer_waters": "The learned potential searched about 250 arrangements of the outer waters on that form, and B3LYP-D4 relaxed the whole of the likeliest cluster in which the solute keeps its protons and ligands. Its vibrations are from one-sided differences of DFT's forces, less the potential's estimate of their anharmonic error. A solute X has the chemical potential of X(H₂O)₁₂, less that of (H₂O)₁₂ at a twelfth of the liquid's concentration. One minimum so stands for the liquid's many arrangements. Bound waters may come off as it relaxes, which leaves more than 12 outer ones, and those further ones are subtracted at water's own chemical potential. The solute's conformation isn't searched again among the waters, so it may keep an inner hydrogen bond that they would really open. A free ligand, or an ion with only water's ligands, usually has the mean of two or three independent searches. Any CCSD(T) value with outer waters is ωB97M-V's, plus what CCSD(T) changes in the reaction without them, in which each proton is for this counted as H₃O⁺ less H₂O. There is none if a species has another form among the waters.", "free_energies": "All methods share the terms for nuclear motion: a rigid rotor with B3LYP-D4's unscaled harmonic vibrations, from differences of its forces, with Grimme's free-rotor entropy for modes under about 100 cm⁻¹. Small imaginary wavenumbers, which waters' nearly free turns often give, count as real. The terms include the spin's multiplicity and the symmetry number, which for a complex and its clusters is that of its donors on the nearest ideal polyhedron, halved if it's chiral and its ligand isn't. A linear complex has the whole molecule's, if that is larger. Other forms, conformers and orbital degeneracy aren't counted. Solutes are at 1 mol/L, and water is the pure liquid.", "stand_ins": "So it searched again, with a closed-shell element standing in for the centre, for the outer waters of [ReO₃(OH)(H₂O)], and for the outer waters of [ReO₃(C₂H₄O₂)(OH)]. DFT relaxed both results with the real element, and the second was taken if it was clearly lower or a new form.", "energies": "Final energies are single points by PySCF, in the def2-TZVPD basis with density fitting, in SMD's continuum of water at 25 °C, with SMD18's radii for Br and I and at least 2 Å for each metal. Elements past Kr have def2's scalar-relativistic core potentials, and there is no other relativity, no spin–orbit coupling and no counterpoise correction. The second continuum is C-PCM, with 1.2 times the van der Waals radii (1.32 Å for H, and at least 2.4 Å for metals) and no surface tensions. The values in a vacuum are on the same structures. There most ions with two or more negative charges don't bind their last electrons, which only the basis holds in. CCSD(T) is a composite estimate of its basis limit in a vacuum, with ωB97M-V's solvation energy added: Hartree–Fock in quadruple zeta, MP2's correlation extrapolated from triple and quadruple zeta (both by PySCF), and Psi4's DLPNO-CCSD(T) less its local MP2 in triple zeta, with its normal cut-offs, but for a tight one on pairs and looser ones on triples. The bases are jun-cc-pV(n+d)Z for H, B to F and Al to Cl, cc-pwCVnZ for the d block, and aug-cc-pwCVnZ less its highest diffuse shell for the heavier p block, with core potentials from Cu on. The d block's outer cores and the heavier p block's d shells are correlated, and other cores are frozen. On 14 small reactions of ours, the local approximation was 0.014 eV (0.6% of their mean size) from canonical CCSD(T) on average, and at most 0.04 eV (3%), and bound every complex a little too weakly. The local approximation can err more for a metal's oxo ions than for other species. On seven such reactions it was within 0.04 eV of canonical CCSD(T) for four, and off by 1.0, 2.2 and 2.3 powers of ten for the rest, the last being for HMnO₄'s pKa with no outer waters, which it puts at −2.0 against the canonical −4.3 (about 50% off).", "water": "With outer waters, a water molecule's chemical potential is the step from (H₂O)₁₂ to (H₂O)₁₃, by the means of about 16 searches of each. Without them, it's that of one molecule in the continuum, at 55.34 mol/L.", "properties": "Charges, spins and Wiberg's bond orders are of ωB97M-V's orbitals in SMD, in intrinsic atomic orbitals that are built on the free atoms' Hartree–Fock orbitals. The frontier levels are that calculation's too, where the lowest empty one is often a diffuse state, and the dipole is about the centre of mass.", "tests": "Of 464 species that were searched again with twice the starts, 13 came out over 14 kJ/mol lower with outer waters, which is 2.5 powers of ten in a constant, and 13 as much higher. The largest fall was 25 kJ/mol. Of 925 searches of outer waters on ions that had several, 1 ended over 25 kJ/mol above their middle one, or the lower of two. Such a stray is left out, but wouldn't be noticed in a complex with a ligand, which nearly always has only one. In 189 reactions with no outer waters, ωB97M-V/def2-QZVPPD was 2.9 kJ/mol from the main method on average (4.2% of their free energies' mean size). In 189 reactions with no outer waters, ωB97M-V by Psi4 was 0.9 kJ/mol from the main method on average (1.3% of their free energies' mean size).", "runs": "The runs below include those on rival forms, whose warnings needn't apply to the forms that are used."}, "results": [{"model": "with 12 outer waters", "equation": "[ReO₃(OH)(H₂O)] + C₂H₄O₂ ⇌ [ReO₃(C₂H₄O₂)(OH)] + H₂O", "known_error": "We found too few measured constants of this sort to check it. As a rough guide, this is the check of our binding constants. Against 553 binding constants that were measured, or follow from measured constants, ωB97M-V's values with 12 outer waters were 2.5 powers of ten off on average (50% of their mean size), with a mean error of +1.8.", "scatter": "Independent searches of one solute's outer waters scatter by about 6 kJ/mol, which here is a standard deviation of about 1.4 in the value.", "log₁₀ K of exchange": {"ωB97M-V": -1.7, "PBE0-D3(BJ)": -2.6, "r²SCAN-D4": -2.8, "CCSD(T)": -2.2}, "agreement": "The 4 methods agree in sign, and span 1.1, or 65% of ωB97M-V's value. They share the structures and the model of the water, whose errors aren't in that spread."}, {"model": "with no outer waters", "equation": "[ReO₃(OH)(H₂O)] + C₂H₄O₂ ⇌ [ReO₃(C₂H₄O₂)(OH)] + H₂O", "known_error": "We found too few measured constants of this sort to check it. As a rough guide, this is the check of our binding constants. Against 553 binding constants that were measured, or follow from measured constants, ωB97M-V's values with no outer waters were 9.3 powers of ten off on average (185% of their mean size), with a mean error of +9.3.", "log₁₀ K of exchange": {"ωB97M-V": -1.9, "PBE0-D3(BJ)": -1.8, "r²SCAN-D4": -1.9, "LC-ωPBE-D3(BJ)": -1.7, "CCSD(T)": -2.4}, "agreement": "The 5 methods agree in sign, and span 0.7, or 37% of ωB97M-V's value. They share the structures and the model of the water, whose errors aren't in that spread.", "in_another_continuum": {"ωB97M-V in C-PCM": -1.7}}], "free_energy's_parts_kJ_per_mol": {"ωB97M-V energy in a vacuum": -16.7, "ωB97M-V SMD solvation": 11.5, "B3LYP-D4 nuclear motion, with spin and symmetry": 16.0, "total with no outer waters": 10.8, "ωB97M-V change to the model with outer waters": -1.4, "total with 12 outer waters": 9.5}, "species": [{"species": "[ReO₃(OH)(H₂O)]", "spin": "singlet", "coordination_number": 5, "shape": "distorted trigonal bipyramidal", "opposite_each_other": ["H₂O and O"], "bonds_to_the_centre": [{"donor": "O", "B3LYP-D4_lengths_Å": [1.709, 1.717, 1.718], "ωB97M-V_bond_orders": [1.6, 1.51, 1.51]}, {"donor": "OH", "B3LYP-D4_lengths_Å": [1.892], "ωB97M-V_bond_orders": [0.75]}, {"donor": "H₂O", "B3LYP-D4_lengths_Å": [2.414], "ωB97M-V_bond_orders": [0.16]}], "ωB97M-V_charges_e": {"Re": 2.25, "O, on average": -0.67, "OH": -0.37, "H₂O": 0.12}, "most_positive_proton": {"on": "O", "ωB97M-V_charge_e": 0.437, "B3LYP-D4_bond_length_Å": 0.975}, "ωB97M-V_levels_eV": {"highest filled": -11.343, "lowest empty": -0.526}, "ωB97M-V_dipole_D": 5.49, "ωB97M-V_SMD_solvation_energy_kJ_per_mol": -92.4, "CCSD_T1_diagnostic": 0.0234, "B3LYP-D4_zero_point_energy_kJ_per_mol": 125.7, "symmetry_number": 1, "searched": {"relaxations by the learned potential": 264, "constitutions ranked by DFT": 8, "forms that DFT began to relax": 6}, "other_forms": [{"form": "[ReO₃(OH)]", "spin": "singlet", "shape": "tetrahedral", "donors": {"O": 3, "OH": 1}, "free_energy_above_it_with_no_outer_waters_kJ_per_mol": {"ωB97M-V": -11.8, "PBE0-D3(BJ)": -14.0, "r²SCAN-D4": -6.9, "LC-ωPBE-D3(BJ)": -14.7}}], "its_clusters_with_outer_waters": [{"hydrogen_bonds_given_to_the_outer_waters": 3, "hydrogen_bonds_taken_from_them": 2, "ωB97M-V_charge_on_them_e": 0.22, "B3LYP-D4_bonds_to_the_centre_Å": {"O": [1.72, 1.72, 1.723], "OH": [1.855], "H₂O": [2.38]}, "ωB97M-V_chemical_potential_less_that_with_no_outer_waters_kJ_per_mol": 5.4}, {"hydrogen_bonds_given_to_the_outer_waters": 3, "hydrogen_bonds_taken_from_them": 4, "ωB97M-V_charge_on_them_e": 0.15, "B3LYP-D4_bonds_to_the_centre_Å": {"O": [1.713, 1.728, 1.729], "OH": [1.846], "H₂O": [2.384]}, "ωB97M-V_chemical_potential_less_that_with_no_outer_waters_kJ_per_mol": 5.3}]}, {"species": "C₂H₄O₂", "spin": "singlet", "the_ligands'_movable_protons_are_on": {"carboxyl O": 1}, "most_positive_proton": {"on": "O", "ωB97M-V_charge_e": 0.427, "B3LYP-D4_bond_length_Å": 0.976}, "ωB97M-V_most_negative_donor's_charge_e": -0.61, "ωB97M-V_levels_eV": {"highest filled": -10.77, "lowest empty": 0.988}, "ωB97M-V_dipole_D": 2.73, "ωB97M-V_SMD_solvation_energy_kJ_per_mol": -27.4, "CCSD_T1_diagnostic": 0.0145, "B3LYP-D4_zero_point_energy_kJ_per_mol": 159.4, "symmetry_number": 1, "searched": {"relaxations by the learned potential": 132, "constitutions ranked by DFT": 1, "forms that DFT began to relax": 3}, "its_clusters_with_outer_waters": [{"hydrogen_bonds_given_to_the_outer_waters": 1, "hydrogen_bonds_taken_from_them": 2, "ωB97M-V_charge_on_them_e": 0.03, "ωB97M-V_chemical_potential_less_that_with_no_outer_waters_kJ_per_mol": 9.3}, {"hydrogen_bonds_given_to_the_outer_waters": 1, "hydrogen_bonds_taken_from_them": 3, "ωB97M-V_charge_on_them_e": -0.03, "ωB97M-V_chemical_potential_less_that_with_no_outer_waters_kJ_per_mol": 13.1}, {"hydrogen_bonds_given_to_the_outer_waters": 1, "hydrogen_bonds_taken_from_them": 2, "ωB97M-V_charge_on_them_e": 0.03, "ωB97M-V_chemical_potential_less_that_with_no_outer_waters_kJ_per_mol": 9.5}]}, {"species": "[ReO₃(C₂H₄O₂)(OH)]", "spin": "singlet", "coordination_number": 5, "shape": "distorted trigonal bipyramidal", "opposite_each_other": ["O and carboxyl O of C₂H₄O₂"], "bonds_to_the_centre": [{"donor": "carboxyl O of C₂H₄O₂", "B3LYP-D4_lengths_Å": [2.491], "ωB97M-V_bond_orders": [0.13]}, {"donor": "O", "B3LYP-D4_lengths_Å": [1.71, 1.715, 1.716], "ωB97M-V_bond_orders": [1.58, 1.51, 1.51]}, {"donor": "OH", "B3LYP-D4_lengths_Å": [1.88], "ωB97M-V_bond_orders": [0.79]}], "ωB97M-V_charges_e": {"Re": 2.25, "C₂H₄O₂": 0.11, "OH": -0.36, "O, on average": -0.66}, "the_ligands'_movable_protons_are_on": {"carboxyl O": 1}, "most_positive_proton": {"on": "O", "ωB97M-V_charge_e": 0.435, "B3LYP-D4_bond_length_Å": 0.978}, "ωB97M-V_levels_eV": {"highest filled": -11.1, "lowest empty": -0.455}, "ωB97M-V_dipole_D": 8.5, "ωB97M-V_SMD_solvation_energy_kJ_per_mol": -77.5, "CCSD_T1_diagnostic": 0.0218, "B3LYP-D4_zero_point_energy_kJ_per_mol": 224.4, "symmetry_number": 1, "searched": {"relaxations by the learned potential": 176, "constitutions ranked by DFT": 12, "forms that DFT began to relax": 9}, "other_forms": [{"form": "[ReO₃(C₂H₃O₂)(H₂O)]", "spin": "singlet", "shape": "octahedral", "donors": {"carboxyl O of C₂H₃O₂": 2, "O": 3, "H₂O": 1}, "free_energy_above_it_with_no_outer_waters_kJ_per_mol": {"ωB97M-V": 0.9, "PBE0-D3(BJ)": 5.9, "r²SCAN-D4": -3.0, "LC-ωPBE-D3(BJ)": 3.9}}, {"form": "[ReO₃(C₂H₃O₂)]", "spin": "singlet", "shape": "trigonal bipyramidal", "donors": {"carboxyl O of C₂H₃O₂": 2, "O": 3}, "free_energy_above_it_with_no_outer_waters_kJ_per_mol": {"ωB97M-V": 10.7, "PBE0-D3(BJ)": 10.1, "r²SCAN-D4": 11.3, "LC-ωPBE-D3(BJ)": 10.1}}], "B3LYP-D4_harmonic_wavenumbers_cm⁻¹": "42 62 68 89 100 162 189 242 278 313 348 354 394 465 517 618 649 676 831 905 936 944 1012 1021 1048 1215 1344 1374 1414 1449 1692 3056 3146 3192 3679 3686", "B3LYP-D4_atoms_Å": "Re 0.000 0.000 0.000; O 1.532 1.465 4.146; C 1.517 1.174 2.856; C 2.797 1.455 2.143; O 0.494 0.735 2.328; H 2.713 2.458 1.692; H 2.942 0.729 1.334; H 3.645 1.452 2.838; O -1.580 -0.066 1.017; O 1.244 -1.109 0.407; O -0.634 -0.553 -1.488; O 0.658 1.550 -0.328; H 0.657 1.287 4.544; H -1.473 0.209 1.948", "forms_compared_with_outer_waters": {"about": "Each is from its own search, and as DFT left it. Their free energies are by ωB97M-V and the learned potential's vibrations, and are unsure by about 10 kJ/mol. ", "forms": [{"form": "[ReO₃(C₂H₄O₂)(OH)]", "spin": "singlet", "shape": "trigonal bipyramidal", "donors": {"carboxyl O of C₂H₄O₂": 1, "OH": 1, "O": 3}, "the_ligands'_movable_protons_are_on": {"carboxyl O": 1}, "free_energy_kJ_per_mol": 0}, {"form": "[ReO₃(C₂H₃O₂)(H₂O)]", "spin": "singlet", "shape": "octahedral", "donors": {"carboxyl O of C₂H₃O₂": 2, "O": 3, "H₂O": 1}, "free_energy_kJ_per_mol": 4}]}, "its_clusters_with_outer_waters": [{"hydrogen_bonds_given_to_the_outer_waters": 2, "hydrogen_bonds_taken_from_them": 5, "ωB97M-V_charge_on_them_e": 0.18, "B3LYP-D4_bonds_to_the_centre_Å": {"carboxyl O of C₂H₄O₂": [2.423], "O": [1.714, 1.723, 1.724], "OH": [1.844]}, "ωB97M-V_chemical_potential_less_that_with_no_outer_waters_kJ_per_mol": 5.6}], "the_first_cluster's_B3LYP-D4_atoms_Å": "Re 0.000 0.000 0.000; O 0.352 -1.587 4.236; C 0.786 -1.320 3.027; C 2.263 -1.139 2.882; O -0.015 -1.228 2.089; H 2.780 -1.259 3.840; H 2.452 -0.135 2.471; H 2.641 -1.868 2.151; O -1.639 -0.841 0.074; O 1.381 -0.997 -0.267; O -0.201 0.839 -1.481; O 0.311 1.242 1.153; H -0.685 -1.623 4.240; H -2.066 -1.445 0.834; O -5.221 -1.112 1.185; H -4.770 -0.225 1.170; H -5.900 -1.056 1.875; O -2.848 -2.310 1.687; H -2.776 -3.210 1.267; H -3.781 -2.003 1.546; O -2.391 -3.477 6.252; H -2.816 -4.315 6.011; H -1.422 -3.673 6.261; O -1.942 -2.946 -1.829; H -1.877 -2.147 -1.268; H -2.754 -2.800 -2.380; O -2.204 -1.637 4.261; H -2.417 -2.309 4.957; H -2.476 -2.014 3.389; O -6.127 -1.935 -1.290; H -5.811 -1.643 -0.401; H -6.696 -2.700 -1.115; O -3.693 1.115 1.037; H -3.079 0.717 0.395; H -3.164 1.124 1.872; O -4.244 -2.468 -3.213; H -4.930 -2.302 -2.518; H -4.570 -3.234 -3.710; O -2.476 -4.588 0.299; H -2.308 -4.098 -0.546; H -3.269 -5.120 0.133; O 0.370 -3.746 6.189; H 0.703 -4.592 5.852; H 0.593 -3.096 5.495; O -2.050 1.063 3.270; H -1.196 1.023 2.806; H -2.134 0.192 3.707; O 0.741 -2.779 -2.648; H 1.076 -2.219 -1.927; H -0.217 -2.869 -2.446"}], "run_times": ["a search by a learned potential (OrbMol-v2, with a cheap continuum), with single points by B3LYP-D4 in C-PCM water in PySCF, 3 runs (3 to 12 atoms): 18 to 115 s each on 8 vCPUs (AMD EPYC).", "relaxation of the likeliest forms by B3LYP-D4 in C-PCM water, in PySCF, 3 runs (3 to 9 atoms): 17 to 202 s each on 4 vCPUs (AMD EPYC).", "a search by a learned potential (OrbMol-v2, with a cheap continuum), with single points and forces by B3LYP-D4 in C-PCM water in PySCF, 2 runs (12 to 17 atoms): 92 to 268 s each on 8 vCPUs (Intel Xeon).", "vibrations by B3LYP-D4 in C-PCM water, in PySCF, 5 runs (3 to 11 atoms): 5 to 321 s each on 4 vCPUs (AMD EPYC, Intel Xeon).", "def2-TZVPD single points in PySCF, in four functionals in SMD water, and in ωB97M-V also in C-PCM and a vacuum, 11 runs (3 to 14 atoms): 11 to 429 s each on 4 vCPUs (AMD EPYC, Intel Xeon).", "a search of outer waters by a learned potential (OrbMol-v2, with a cheap continuum), 9 runs (42 to 50 atoms): 361 to 978 s each on 32 vCPUs (AMD EPYC, Intel Xeon).", "relaxation with outer waters by B3LYP-D4 in C-PCM water, in PySCF, 15 runs (42 to 50 atoms): 288 to 2,840 s each on 16 vCPUs (AMD EPYC, Intel Xeon).", "a search of outer waters by a learned potential (OrbMol-v2, with a cheap continuum), with a closed-shell stand-in for the centre, 6 runs (42 to 50 atoms): 410 to 1,683 s each on 32 vCPUs (AMD EPYC, Intel Xeon).", "def2-TZVPD single points in PySCF, in three functionals in SMD water, 4 runs (45 to 50 atoms): 757 to 1,382 s each on 16 vCPUs (AMD EPYC, Intel Xeon).", "vibrations with outer waters by B3LYP-D4 in C-PCM water, in PySCF, 7 runs (44 to 50 atoms): 1,165 to 2,561 s each on 32 vCPUs (AMD EPYC, Intel Xeon).", "def2-TZVPD single points in PySCF, in three functionals in SMD water, 3 runs (44 atoms): 1,020 to 1,484 s each on 8 vCPUs (AMD EPYC, Intel Xeon).", "relaxation of the likeliest forms by B3LYP-D4 in C-PCM water, in PySCF (17 atoms): 449 s on 8 vCPUs (AMD EPYC).", "vibrations by B3LYP-D4 in C-PCM water, in PySCF, 2 runs (14 atoms): 184 to 295 s each on 16 vCPUs (AMD EPYC)."]}